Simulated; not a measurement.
{"material": "TaSi₂ on 4H-SiC(000-1)", "family": "contacts to silicon carbide", "design": {"semiconductor": "4H-SiC", "face": "(000-1)", "contact": "TaSi2"}, "name": "TaSi₂ on 4H-SiC(000-1)", "semiconductor": "4H-SiC", "semiconductor_face": "(000-1)", "contact": "TaSi2", "contact_structure": "CrSi₂ type", "contact_space_group": "P6_222", "spin": "none, so any magnetic order is left out", "terminating_element": null, "segregated_element": null, "method": "Periodic cells of alternating semiconductor and contact, each with two interfaces and its own orientation of the contact, which takes the strain. The learned potential PET-MAD chose each cell's endings and arrangement. Our DFT code then relaxed all but the semiconductor's middle in r²SCAN (PAW, 480 eV). A barrier joins r²SCAN's Fermi level to the bulk's HSE06 band edges through the electrostatic potential in that middle, with spin–orbit coupling in the valence edge. It is the named face's, and the interface energy is the mean of that face's and the opposite one's. The interface energy is against the bulk semiconductor and the strained contact, whose strain energy is the learned potential's, at the chemical potentials given, and against the pure element for any added atoms. A relaxation has settled once its forces are under 0.12 eV/Å and the next step promises under 0.03 eV, or once they are under 0.35 eV/Å and two steps have gained under 0.03 eV.", "check_against_measurements": {"summary": "This method failed its comparison with measurements on such contacts. Against 8 published barriers of cleanly laid or reacted contacts on bare 6H-SiC, it was 0.39 eV off (root mean square), and 0.18 eV too high on average. Seven more, on oxygen-covered 3C-SiC, were 0.71 eV too low. Over all 15, the difference between two contacts was 0.51 eV off, which is worse than the 0.41 eV of predicting none, and had the right sign in only 12 of 23 pairs that differ by 0.2 eV or more. Most compounds, and interface energies, are unchecked. The calculated gaps are 0.11 to 0.14 eV under the measured ones in Hara's thesis (Kyoto University). So these values are this method's, and aren't known to be a real contact's.", "properties": {}}, "notes": ["on this polar face the barrier is rough, as the potential's slope in the semiconductor's middle is followed in a straight line to the face", "every interface is clean and at 0 K; the search lets the outer 3 to 4 Å of each crystal mix, which for a reactive metal can take up most or all of the contact, as that may be only 11 Å thick", "the search is short and can miss the lowest arrangement, and the barriers have no image lowering or band bending", "the k-mesh is shifted to leave out the zone's centre, so states at a band's very edge aren't sampled; a negative barrier means that the Fermi level lies in the band, and its size is rough", "VASP supplied the band edges' small steps from the k-mesh to the true extrema, and the spin–orbit shift", "the search could add or remove outer atoms, so the element that meets the contact needn't be the one that usually ends this face"], "electron_barrier_eV": 1.29, "hole_barrier_eV": 1.85, "hse06_band_gap_eV": 3.14, "interface_energy_J_per_m2": 2.69, "values_are": "means over the cells", "cells_without_a_result": 0, "barrier_standard_error_eV": 0.22, "barrier_standard_error_is": "from these cells' scatter", "chemical_potentials_against_the_elements_eV": {"Si": -0.35, "C": -0.37, "Ta": -0.69}, "cells": [{"contact_face": "(0001)", "contact_strains_percent": [-1.7, -1.7], "area_angstrom2": 57.4, "formula": "C64Si99Ta18", "electron_barrier_eV": 1.06, "hole_barrier_eV": 2.08, "interface_energy_J_per_m2": 2.62, "rough_electron_barrier_at_the_opposite_face_eV": 1.73, "k_mesh": [4, 4, 1], "largest_force_eV_per_angstrom": 0.077, "relaxation_settled": true, "thickest_mixed_layer_angstrom": 0.0, "contact_atoms": 54, "contact_atoms_over_3.6_angstrom_from_the_semiconductors": 34, "structure_from_the_learned_potential": {"lattice_angstrom": [[6.152, 5.327, 0.0], [-7.689, 2.664, 0.0], [-5.367, -0.439, 36.336]], "species": ["Si", "Si", "Ta", "Si", "Si", "Si", "Ta", "Si", "Ta", "Si", "Si", "Ta", "Ta", "Ta", "Si", "Si", "Si", "Si", "C", "Si", "Si", "Si", "Si", "Si", "Si", "Si", "C", "C", "C", "C", "C", "C", "C", "Si", "Si", "Si", "Si", "Si", "Si", "Si", "C", "C", "C", "C", "C", "C", "C", "Si", "Si", "Si", "Si", "Si", "Si", "Si", "C", "C", "C", "C", "C", "C", "C", "Si", "Si", "Si", "Si", "Si", "Si", "Si", "C", "C", "C", "C", "C", "C", "C", "Si", "Si", "Si", "Si", "Si", "Si", "Si", "C", "C", "C", "C", "C", "C", "C", "Si", "Si", "Si", "Si", "Si", "Si", "Si", "C", "C", "C", "C", "C", "C", "C", "Si", "Si", "Si", "Si", "Si", "Si", "Si", "C", "C", "C", "C", "C", "C", "C", "Si", "Si", "Si", "Si", "Si", "Si", "Si", "C", "C", "C", "C", "C", "C", "C", "Si", "Si", "Si", "Si", "Si", "Si", "Si", "C", "C", "C", "C", "C", "C", "C", "Ta", "Ta", "Si", "Si", "Si", "Si", "Si", "Si", "Ta", "Si", "Ta", "Si", "Si", "Ta", "Ta", "Si", "Si", "Si", "Ta", "Ta", "Ta", "Si", "Si", "Si", "Si", "Si", "Si", "Ta", "Ta", "Ta", "Si", "Si", "Si", "Si", "Si", "Si"], "cartesian_positions_angstrom": [[-3.395, 2.217, -15.207], [-5.865, 3.103, -15.201], [-3.872, 4.886, -15.223], [-1.889, 6.662, -15.172], [3.374, 4.843, -15.162], [-1.219, 3.979, -15.16], [0.772, 5.747, -15.196], [1.208, 3.128, -15.141], [-0.791, 1.324, -15.066], [0.276, 7.076, -13.113], [-3.38, 3.572, -13.118], [3.022, 6.197, -13.02], [1.554, 1.779, -12.992], [-1.557, 5.329, -12.968], [3.583, 3.576, -12.931], [0.99, 4.402, -12.857], [5.612, 5.301, -12.777], [-1.035, 2.698, -12.754], [-4.625, 2.656, -12.139], [-3.063, 5.33, -10.48], [3.07, 5.373, -10.448], [0.009, 5.3, -10.441], [1.546, 2.656, -10.439], [-1.516, 2.638, -10.385], [-0.026, 0.056, -10.372], [-4.623, 2.653, -10.321], [-1.535, 6.232, -9.828], [3.087, 3.569, -9.825], [-3.066, 3.554, -9.789], [0.014, 3.542, -9.759], [1.515, 6.205, -9.744], [-6.157, 3.552, -9.729], [-1.547, 0.897, -9.71], [3.083, 3.556, -7.912], [-1.537, 6.224, -7.895], [-3.067, 3.559, -7.883], [0.006, 3.552, -7.873], [1.528, 6.206, -7.866], [-6.161, 3.559, -7.852], [-1.542, 0.893, -7.846], [-4.609, 4.446, -7.264], [4.614, 4.436, -7.258], [-1.534, 4.449, -7.261], [-0.007, 7.103, -7.246], [1.547, 4.433, -7.253], [-3.086, 1.783, -7.248], [-0.003, 1.783, -7.231], [-0.0, 1.78, -5.345], [1.543, 4.438, -5.357], [-4.61, 4.444, -5.361], [4.613, 4.437, -5.358], [-3.079, 1.78, -5.354], [-1.536, 4.444, -5.359], [-0.003, 7.103, -5.352], [-6.148, 3.553, -4.722], [3.077, 3.552, -4.721], [-3.075, 3.555, -4.724], [-1.54, 6.216, -4.72], [-1.54, 0.888, -4.722], [0.001, 3.556, -4.721], [1.537, 6.215, -4.722], [-6.152, 3.552, -2.832], [3.076, 3.552, -2.832], [-3.076, 3.552, -2.832], [-1.538, 6.215, -2.832], [-1.538, 0.888, -2.832], [0.0, 3.552, -2.832], [1.538, 6.215, -2.832], [-4.614, 2.664, -2.209], [-3.076, 5.327, -2.209], [-1.538, 2.664, -2.209], [0.0, 5.327, -2.209], [0.0, 0.0, -2.209], [1.538, 2.664, -2.209], [3.076, 5.327, -2.209], [-4.614, 2.664, -0.315], [-3.076, 5.327, -0.315], [-1.538, 2.664, -0.315], [0.0, 5.327, -0.315], [0.0, 0.0, -0.315], [1.538, 2.664, -0.315], [3.076, 5.327, -0.315], [-6.152, 3.552, 0.315], [3.076, 3.552, 0.315], [-3.076, 3.552, 0.315], [-1.538, 6.215, 0.315], [-1.538, 0.888, 0.315], [0.0, 3.552, 0.315], [1.538, 6.215, 0.315], [-6.152, 3.552, 2.203], [3.076, 3.552, 2.203], [-3.076, 3.552, 2.203], [-1.538, 6.215, 2.203], [-1.538, 0.888, 2.203], [0.0, 3.552, 2.203], [1.538, 6.215, 2.203], [0.0, 1.776, 2.826], [1.538, 4.44, 2.826], [-4.614, 4.44, 2.826], [4.614, 4.44, 2.826], [-3.076, 1.776, 2.826], [-1.538, 4.44, 2.826], [0.0, 7.103, 2.826], [-0.0, 1.775, 4.717], [1.538, 4.438, 4.718], [-4.61, 4.439, 4.722], [4.613, 4.44, 4.716], [-3.078, 1.779, 4.722], [-1.54, 4.436, 4.721], [0.0, 7.102, 4.716], [-6.152, 3.55, 5.35], [3.078, 3.554, 5.354], [-3.076, 3.551, 5.373], [-1.539, 6.214, 5.349], [-1.54, 0.888, 5.352], [0.001, 3.548, 5.352], [1.536, 6.214, 5.353], [-1.544, 6.205, 7.228], [-6.144, 3.548, 7.229], [-1.545, 0.894, 7.233], [1.528, 6.215, 7.236], [3.084, 3.557, 7.237], [0.003, 3.54, 7.237], [-3.075, 3.549, 7.274], [6.146, 5.323, 7.841], [1.555, 2.66, 7.856], [-0.008, 5.315, 7.857], [3.067, 5.338, 7.872], [-4.629, 2.651, 7.878], [-1.521, 2.653, 7.884], [-3.076, 5.343, 7.884], [-7.69, 2.661, 9.704], [1.56, 2.652, 9.746], [-0.009, 5.309, 9.747], [3.068, 5.34, 9.764], [-4.62, 2.669, 9.785], [-3.069, 5.322, 9.795], [-1.536, 2.659, 9.8], [-3.078, 3.548, 10.314], [0.06, 3.528, 10.406], [-6.186, 3.567, 10.414], [1.476, 6.19, 10.43], [3.085, 3.586, 10.434], [-1.492, 6.22, 10.441], [-1.548, 0.864, 10.452], [1.567, 4.395, 12.214], [-0.033, 0.042, 12.298], [-1.295, 5.415, 12.331], [-5.654, 4.232, 12.336], [1.28, 7.004, 12.347], [-2.471, 0.894, 12.354], [-0.474, 2.835, 12.35], [4.009, 3.555, 12.364], [-3.071, 3.546, 12.543], [0.491, 3.611, 14.505], [-0.006, 6.212, 14.508], [-6.637, 3.497, 14.524], [2.621, 5.288, 14.579], [-4.622, 5.315, 14.584], [-1.541, 1.783, 14.585], [5.053, 4.471, 14.596], [-4.176, 2.657, 14.645], [-1.978, 4.444, 14.649], [-3.851, 1.324, 16.79], [-2.303, 5.775, 16.794], [0.768, 2.219, 16.731], [0.21, 4.854, 16.755], [-4.404, 3.954, 16.783], [4.824, 5.737, 16.774], [-6.362, 2.249, 16.757], [2.866, 4.031, 16.772], [-1.747, 3.149, 16.782], [-7.692, 2.666, 18.964], [1.54, 4.435, 18.963], [-3.076, 3.545, 18.971], [-5.156, 1.826, 19.004], [4.084, 3.607, 18.957], [-0.505, 2.73, 18.944], [-0.994, 5.276, 19.0], [-5.643, 4.372, 18.954], [3.599, 6.15, 18.951]]}, "structure_relaxed_in_r2scan": {"lattice_angstrom": [[6.152, 5.327, 0.0], [-7.689, 2.664, 0.0], [-5.366, -0.416, 36.392]], "species": ["Si", "Si", "Ta", "Si", "Si", "Si", "Ta", "Si", "Ta", "Si", "Si", "Ta", "Ta", "Ta", "Si", "Si", "Si", "Si", "C", "Si", "Si", "Si", "Si", "Si", "Si", "Si", "C", "C", "C", "C", "C", "C", "C", "Si", "Si", "Si", "Si", "Si", "Si", "Si", "C", "C", "C", "C", "C", "C", "C", "Si", "Si", "Si", "Si", "Si", "Si", "Si", "C", "C", "C", "C", "C", "C", "C", "Si", "Si", "Si", "Si", "Si", "Si", "Si", "C", "C", "C", "C", "C", "C", "C", "Si", "Si", "Si", "Si", "Si", "Si", "Si", "C", "C", "C", "C", "C", "C", "C", "Si", "Si", "Si", "Si", "Si", "Si", "Si", "C", "C", "C", "C", "C", "C", "C", "Si", "Si", "Si", "Si", "Si", "Si", "Si", "C", "C", "C", "C", "C", "C", "C", "Si", "Si", "Si", "Si", "Si", "Si", "Si", "C", "C", "C", "C", "C", "C", "C", "Si", "Si", "Si", "Si", "Si", "Si", "Si", "C", "C", "C", "C", "C", "C", "C", "Ta", "Ta", "Si", "Si", "Si", "Si", "Si", "Si", "Ta", "Si", "Ta", "Si", "Si", "Ta", "Ta", "Si", "Si", "Si", "Ta", "Ta", "Ta", "Si", "Si", "Si", "Si", "Si", "Si", "Ta", "Ta", "Ta", "Si", "Si", "Si", "Si", "Si", "Si"], "cartesian_positions_angstrom": [[-3.401, 2.184, -15.221], [-5.847, 3.078, -15.214], [-3.864, 4.862, -15.232], [-1.89, 6.638, -15.186], [3.38, 4.83, -15.178], [-1.21, 3.957, -15.192], [0.767, 5.724, -15.228], [1.211, 3.098, -15.163], [-0.779, 1.301, -15.102], [0.26, 7.036, -13.103], [-3.376, 3.537, -13.112], [2.977, 6.17, -13.032], [1.573, 1.762, -13.009], [-1.574, 5.298, -13.033], [3.559, 3.544, -12.936], [1.007, 4.395, -12.877], [5.557, 5.278, -12.756], [-1.01, 2.646, -12.735], [-4.627, 2.616, -12.148], [-3.07, 5.325, -10.474], [3.06, 5.392, -10.458], [0.0, 5.311, -10.428], [1.556, 2.644, -10.461], [-1.506, 2.634, -10.361], [-0.036, 0.054, -10.356], [-4.629, 2.647, -10.316], [-1.542, 6.235, -9.811], [3.086, 3.576, -9.824], [-3.066, 3.551, -9.792], [0.02, 3.552, -9.76], [1.507, 6.21, -9.729], [-6.16, 3.546, -9.722], [-1.548, 0.899, -9.693], [3.082, 3.563, -7.914], [-1.538, 6.226, -7.881], [-3.068, 3.56, -7.884], [0.012, 3.557, -7.876], [1.525, 6.21, -7.86], [-6.161, 3.558, -7.849], [-1.541, 0.897, -7.838], [-4.609, 4.451, -7.263], [4.613, 4.439, -7.247], [-1.533, 4.448, -7.259], [-0.008, 7.106, -7.232], [1.548, 4.438, -7.246], [-3.086, 1.785, -7.241], [-0.001, 1.789, -7.225], [0.001, 1.783, -5.344], [1.543, 4.439, -5.354], [-4.611, 4.446, -5.361], [4.613, 4.438, -5.354], [-3.08, 1.782, -5.35], [-1.536, 4.444, -5.357], [-0.004, 7.104, -5.346], [-6.148, 3.555, -4.718], [3.077, 3.553, -4.717], [-3.075, 3.557, -4.721], [-1.54, 6.216, -4.716], [-1.54, 0.889, -4.719], [0.001, 3.558, -4.717], [1.537, 6.216, -4.717], [-6.152, 3.552, -2.832], [3.076, 3.552, -2.832], [-3.076, 3.552, -2.832], [-1.538, 6.215, -2.832], [-1.538, 0.888, -2.832], [0.0, 3.552, -2.832], [1.538, 6.215, -2.832], [-4.614, 2.664, -2.209], [-3.076, 5.327, -2.209], [-1.538, 2.664, -2.209], [0.0, 5.327, -2.209], [0.0, 0.0, -2.209], [1.538, 2.664, -2.209], [3.076, 5.327, -2.209], [-4.614, 2.664, -0.315], [-3.076, 5.327, -0.315], [-1.538, 2.664, -0.315], [0.0, 5.327, -0.315], [0.0, 0.0, -0.315], [1.538, 2.664, -0.315], [3.076, 5.327, -0.315], [-6.152, 3.552, 0.315], [3.076, 3.552, 0.315], [-3.076, 3.552, 0.315], [-1.538, 6.215, 0.315], [-1.538, 0.888, 0.315], [0.0, 3.552, 0.315], [1.538, 6.215, 0.315], [-6.152, 3.552, 2.203], [3.076, 3.552, 2.203], [-3.076, 3.552, 2.203], [-1.538, 6.215, 2.203], [-1.538, 0.888, 2.203], [0.0, 3.552, 2.203], [1.538, 6.215, 2.203], [0.0, 1.776, 2.826], [1.538, 4.44, 2.826], [-4.614, 4.44, 2.826], [4.614, 4.44, 2.826], [-3.076, 1.776, 2.826], [-1.538, 4.44, 2.826], [0.0, 7.103, 2.826], [-0.0, 1.776, 4.716], [1.538, 4.439, 4.718], [-4.61, 4.44, 4.722], [4.613, 4.44, 4.715], [-3.079, 1.78, 4.72], [-1.539, 4.436, 4.72], [-0.0, 7.101, 4.715], [-6.151, 3.55, 5.347], [3.077, 3.555, 5.354], [-3.076, 3.552, 5.371], [-1.539, 6.214, 5.346], [-1.542, 0.889, 5.349], [0.002, 3.549, 5.352], [1.536, 6.214, 5.353], [-1.546, 6.203, 7.226], [-6.142, 3.55, 7.227], [-1.547, 0.9, 7.23], [1.526, 6.215, 7.237], [3.084, 3.558, 7.239], [0.004, 3.541, 7.237], [-3.075, 3.552, 7.272], [6.144, 5.325, 7.831], [1.557, 2.66, 7.856], [-0.01, 5.316, 7.857], [3.067, 5.341, 7.873], [-4.632, 2.65, 7.872], [-1.518, 2.655, 7.879], [-3.075, 5.347, 7.88], [-7.694, 2.662, 9.684], [1.55, 2.652, 9.745], [-0.015, 5.325, 9.744], [3.072, 5.343, 9.765], [-4.617, 2.674, 9.779], [-3.078, 5.313, 9.795], [-1.551, 2.673, 9.795], [-3.087, 3.551, 10.302], [0.054, 3.537, 10.398], [-6.197, 3.56, 10.408], [1.476, 6.197, 10.432], [3.078, 3.591, 10.43], [-1.504, 6.231, 10.432], [-1.544, 0.874, 10.452], [1.562, 4.379, 12.195], [-0.023, 0.053, 12.26], [-1.288, 5.399, 12.35], [-5.676, 4.259, 12.326], [1.289, 7.012, 12.36], [-2.469, 0.921, 12.362], [-0.457, 2.826, 12.332], [4.018, 3.548, 12.374], [-3.075, 3.55, 12.578], [0.477, 3.597, 14.526], [0.0, 6.213, 14.526], [-6.613, 3.51, 14.537], [2.611, 5.299, 14.57], [-4.614, 5.315, 14.598], [-1.528, 1.785, 14.601], [5.078, 4.462, 14.583], [-4.181, 2.682, 14.655], [-1.964, 4.417, 14.653], [-3.841, 1.322, 16.81], [-2.307, 5.776, 16.809], [0.768, 2.217, 16.784], [0.218, 4.855, 16.788], [-4.414, 3.956, 16.815], [4.822, 5.738, 16.799], [-6.36, 2.241, 16.788], [2.867, 4.028, 16.797], [-1.735, 3.142, 16.816], [-7.689, 2.659, 18.991], [1.542, 4.439, 19.0], [-3.074, 3.549, 19.0], [-5.137, 1.816, 19.035], [4.09, 3.616, 18.988], [-0.505, 2.732, 18.992], [-1.004, 5.28, 19.028], [-5.641, 4.37, 18.992], [3.602, 6.143, 18.989]]}}, {"contact_face": "(0001)", "contact_strains_percent": [-1.7, -1.7], "area_angstrom2": 57.4, "formula": "C64Si111Ta24", "electron_barrier_eV": 1.08, "hole_barrier_eV": 2.06, "interface_energy_J_per_m2": 2.66, "rough_electron_barrier_at_the_opposite_face_eV": 1.73, "k_mesh": [4, 4, 1], "largest_force_eV_per_angstrom": 0.116, "relaxation_settled": true, "thickest_mixed_layer_angstrom": 0.0, "contact_atoms": 72, "contact_atoms_over_3.6_angstrom_from_the_semiconductors": 52, "structure_from_the_learned_potential": {"lattice_angstrom": [[-7.689, -2.664, 0.0], [-1.538, -7.991, 0.0], [2.33, -0.464, 40.74]], "species": ["Ta", "Si", "Si", "Ta", "Si", "Si", "Si", "Si", "Ta", "Si", "Si", "Ta", "Ta", "Ta", "Si", "Si", "Si", "Si", "C", "Si", "Si", "Si", "Si", "Si", "Si", "Si", "C", "C", "C", "C", "C", "C", "C", "Si", "Si", "Si", "Si", "Si", "Si", "Si", "C", "C", "C", "C", "C", "C", "C", "Si", "Si", "Si", "Si", "Si", "Si", "Si", "C", "C", "C", "C", "C", "C", "C", "Si", "Si", "Si", "Si", "Si", "Si", "Si", "C", "C", "C", "C", "C", "C", "C", "Si", "Si", "Si", "Si", "Si", "Si", "Si", "C", "C", "C", "C", "C", "C", "C", "Si", "Si", "Si", "Si", "Si", "Si", "Si", "C", "C", "C", "C", "C", "C", "C", "Si", "Si", "Si", "Si", "Si", "Si", "Si", "C", "C", "C", "C", "C", "C", "C", "Si", "Si", "Si", "Si", "Si", "Si", "Si", "C", "C", "C", "C", "C", "C", "C", "Si", "Si", "Si", "Si", "Si", "Si", "Si", "C", "C", "C", "C", "C", "C", "C", "Ta", "Ta", "Si", "Si", "Si", "Si", "Si", "Si", "Ta", "Ta", "Si", "Si", "Si", "Ta", "Ta", "Si", "Si", "Si", "Si", "Si", "Si", "Ta", "Ta", "Ta", "Si", "Si", "Si", "Si", "Si", "Si", "Ta", "Ta", "Ta", "Si", "Si", "Si", "Ta", "Ta", "Ta", "Si", "Si", "Si", "Si", "Si", "Si", "Si", "Si", "Si", "Ta", "Ta", "Ta", "Si", "Si", "Si"], "cartesian_positions_angstrom": [[-6.936, -5.771, -15.228], [-1.267, -1.302, -15.212], [-1.842, -4.016, -15.206], [-3.87, -2.196, -15.206], [-4.328, -4.857, -15.176], [-6.468, -3.118, -15.168], [-4.959, -7.556, -15.173], [-7.387, -8.407, -15.148], [-2.329, -6.657, -15.081], [-7.841, -4.71, -13.119], [-2.965, -3.262, -13.112], [-3.89, -8.461, -13.022], [-8.458, -7.513, -12.994], [-5.399, -3.997, -12.973], [-5.867, -6.653, -12.949], [-6.472, -9.317, -12.871], [-3.373, -5.768, -12.785], [-8.954, -10.216, -12.765], [-1.554, -2.662, -12.126], [-6.145, -5.313, -10.481], [-4.578, -8.016, -10.448], [-4.634, -2.64, -10.44], [-7.694, -7.977, -10.442], [-1.55, -7.956, -10.392], [-3.042, -5.374, -10.37], [-1.553, -2.665, -10.314], [-4.599, -4.443, -9.827], [-6.133, -7.098, -9.828], [-7.683, -4.428, -9.787], [-7.691, -9.748, -9.762], [-3.098, -1.787, -9.742], [-1.542, -4.444, -9.727], [-3.072, -7.114, -9.712], [-6.147, -7.094, -7.913], [-4.608, -4.438, -7.894], [-7.68, -4.43, -7.882], [-7.688, -9.757, -7.875], [-3.092, -1.774, -7.864], [-1.54, -4.447, -7.851], [-3.074, -7.106, -7.847], [-7.684, -6.21, -7.264], [-6.143, -3.547, -7.261], [-4.618, -6.209, -7.259], [-3.082, -3.552, -7.246], [-6.156, -8.863, -7.253], [-1.539, -0.896, -7.247], [-1.536, -6.218, -7.231], [-3.079, -3.552, -5.352], [-1.537, -0.891, -5.353], [-1.536, -6.215, -5.345], [-7.685, -6.212, -5.361], [-6.148, -3.55, -5.359], [-6.152, -8.871, -5.357], [-4.617, -6.212, -5.358], [-1.536, -4.436, -4.722], [-7.687, -4.438, -4.724], [-7.686, -9.766, -4.721], [-6.152, -7.1, -4.721], [-4.614, -4.44, -4.721], [-3.078, -1.774, -4.722], [-3.078, -7.103, -4.723], [-1.538, -4.44, -2.832], [-7.69, -4.44, -2.832], [-7.69, -9.767, -2.832], [-6.152, -7.103, -2.832], [-4.614, -4.44, -2.832], [-3.076, -1.776, -2.832], [-3.076, -7.103, -2.832], [-7.69, -7.991, -2.209], [-6.152, -5.327, -2.209], [-4.614, -2.664, -2.209], [-4.614, -7.991, -2.209], [-3.076, -5.327, -2.209], [-1.538, -2.664, -2.209], [0.0, 0.0, -2.209], [-7.69, -7.991, -0.315], [-6.152, -5.327, -0.315], [-4.614, -2.664, -0.315], [-4.614, -7.991, -0.315], [-3.076, -5.327, -0.315], [-1.538, -2.664, -0.315], [0.0, 0.0, -0.315], [-1.538, -4.44, 0.315], [-7.69, -4.44, 0.315], [-7.69, -9.767, 0.315], [-6.152, -7.103, 0.315], [-4.614, -4.44, 0.315], [-3.076, -1.776, 0.315], [-3.076, -7.103, 0.315], [-1.538, -4.44, 2.203], [-7.69, -4.44, 2.203], [-7.69, -9.767, 2.203], [-6.152, -7.103, 2.203], [-4.614, -4.44, 2.203], [-3.076, -1.776, 2.203], [-3.076, -7.103, 2.203], [-3.076, -3.552, 2.826], [-1.538, -0.888, 2.826], [-1.538, -6.215, 2.826], [-7.69, -6.215, 2.826], [-6.152, -3.552, 2.826], [-6.152, -8.879, 2.826], [-4.614, -6.215, 2.826], [-3.076, -3.553, 4.716], [-1.538, -0.889, 4.717], [-1.536, -6.219, 4.722], [-7.689, -6.215, 4.716], [-6.15, -3.548, 4.722], [-6.156, -8.88, 4.723], [-4.614, -6.216, 4.718], [-1.537, -4.441, 5.349], [-7.688, -4.439, 5.353], [-7.691, -9.768, 5.374], [-6.154, -7.101, 5.354], [-4.613, -4.441, 5.352], [-3.077, -1.777, 5.349], [-3.077, -7.107, 5.353], [-1.532, -4.45, 7.228], [-3.084, -1.779, 7.23], [-7.684, -4.433, 7.234], [-4.605, -4.44, 7.235], [-6.16, -7.098, 7.237], [-3.08, -7.116, 7.237], [-7.693, -9.769, 7.274], [-1.534, -2.668, 7.842], [-3.068, -5.34, 7.853], [-4.632, -7.995, 7.858], [-6.144, -5.318, 7.874], [-4.6, -2.677, 7.877], [-0.018, -0.011, 7.886], [-7.69, -7.975, 7.883], [-1.535, -2.666, 9.706], [-3.064, -5.348, 9.741], [-4.634, -8.002, 9.75], [-6.141, -5.315, 9.766], [-4.604, -2.659, 9.781], [-7.694, -7.996, 9.794], [-0.001, -0.005, 9.804], [-7.685, -9.771, 10.312], [-3.134, -7.125, 10.406], [-3.042, -1.761, 10.417], [-4.547, -4.465, 10.424], [-1.584, -4.437, 10.434], [-6.161, -7.067, 10.441], [-7.677, -4.465, 10.457], [-4.64, -6.261, 12.218], [-1.503, -2.633, 12.305], [-1.796, -5.247, 12.323], [-5.115, -9.112, 12.338], [-4.338, -3.656, 12.337], [-6.749, -4.43, 12.355], [-2.587, -7.806, 12.361], [-7.095, -7.1, 12.368], [-7.692, -9.777, 12.537], [-3.077, -4.453, 14.512], [-3.637, -7.152, 14.522], [-2.528, -1.731, 14.54], [-5.622, -5.294, 14.576], [-6.146, -8.007, 14.578], [-7.696, -3.555, 14.584], [-8.22, -6.276, 14.596], [-5.126, -2.751, 14.643], [-8.717, -8.814, 14.646], [-4.401, -4.852, 16.752], [-7.474, -8.403, 16.782], [-1.328, -1.298, 16.778], [-2.324, -6.669, 16.772], [-3.832, -2.234, 16.775], [-6.922, -5.781, 16.785], [-6.371, -3.159, 16.787], [-1.76, -4.048, 16.758], [-4.83, -7.603, 16.779], [-2.62, -8.022, 18.973], [-4.156, -3.584, 18.968], [-7.234, -7.136, 18.974], [-4.616, -6.226, 18.966], [-7.688, -9.778, 18.966], [-1.534, -2.676, 18.965], [-1.993, -5.318, 18.97], [-5.068, -8.869, 18.975], [-6.604, -4.428, 18.977], [-7.688, -3.564, 21.168], [-3.076, -4.452, 21.167], [-6.154, -8.005, 21.168], [-3.602, -7.172, 21.169], [-5.134, -2.735, 21.167], [-8.215, -6.288, 21.163], [-8.705, -8.831, 21.166], [-2.551, -1.731, 21.17], [-5.625, -5.279, 21.164], [-4.401, -4.842, 23.355], [-7.488, -8.429, 23.379], [-1.325, -1.3, 23.355], [-2.308, -6.675, 23.363], [-3.844, -2.229, 23.369], [-6.92, -5.784, 23.351], [-6.355, -3.137, 23.379], [-1.748, -4.056, 23.362], [-4.829, -7.611, 23.358]]}, "structure_relaxed_in_r2scan": {"lattice_angstrom": [[-7.689, -2.664, 0.0], [-1.538, -7.991, 0.0], [2.352, -0.452, 40.814]], "species": ["Ta", "Si", "Si", "Ta", "Si", "Si", "Si", "Si", "Ta", "Si", "Si", "Ta", "Ta", "Ta", "Si", "Si", "Si", "Si", "C", "Si", "Si", "Si", "Si", "Si", "Si", "Si", "C", "C", "C", "C", "C", "C", "C", "Si", "Si", "Si", "Si", "Si", "Si", "Si", "C", "C", "C", "C", "C", "C", "C", "Si", "Si", "Si", "Si", "Si", "Si", "Si", "C", "C", "C", "C", "C", "C", "C", "Si", "Si", "Si", "Si", "Si", "Si", "Si", "C", "C", "C", "C", "C", "C", "C", "Si", "Si", "Si", "Si", "Si", "Si", "Si", "C", "C", "C", "C", "C", "C", "C", "Si", "Si", "Si", "Si", "Si", "Si", "Si", "C", "C", "C", "C", "C", "C", "C", "Si", "Si", "Si", "Si", "Si", "Si", "Si", "C", "C", "C", "C", "C", "C", "C", "Si", "Si", "Si", "Si", "Si", "Si", "Si", "C", "C", "C", "C", "C", "C", "C", "Si", "Si", "Si", "Si", "Si", "Si", "Si", "C", "C", "C", "C", "C", "C", "C", "Ta", "Ta", "Si", "Si", "Si", "Si", "Si", "Si", "Ta", "Ta", "Si", "Si", "Si", "Ta", "Ta", "Si", "Si", "Si", "Si", "Si", "Si", "Ta", "Ta", "Ta", "Si", "Si", "Si", "Si", "Si", "Si", "Ta", "Ta", "Ta", "Si", "Si", "Si", "Ta", "Ta", "Ta", "Si", "Si", "Si", "Si", "Si", "Si", "Si", "Si", "Si", "Ta", "Ta", "Ta", "Si", "Si", "Si"], "cartesian_positions_angstrom": [[-6.964, -5.783, -15.251], [-1.286, -1.306, -15.227], [-1.88, -4.015, -15.215], [-3.896, -2.2, -15.228], [-4.352, -4.87, -15.2], [-6.497, -3.124, -15.204], [-4.983, -7.568, -15.193], [-7.421, -8.417, -15.172], [-2.346, -6.662, -15.115], [-7.88, -4.708, -13.127], [-2.999, -3.274, -13.096], [-3.927, -8.489, -13.042], [-8.494, -7.52, -12.998], [-5.433, -4.01, -13.036], [-5.904, -6.648, -12.974], [-6.492, -9.349, -12.895], [-3.431, -5.808, -12.774], [-8.979, -10.204, -12.748], [-1.591, -2.651, -12.123], [-6.15, -5.302, -10.476], [-4.569, -8.028, -10.462], [-4.621, -2.655, -10.43], [-7.687, -7.963, -10.456], [-1.548, -7.947, -10.367], [-3.037, -5.374, -10.357], [-1.556, -2.66, -10.303], [-4.592, -4.448, -9.806], [-6.123, -7.093, -9.832], [-7.682, -4.422, -9.781], [-7.676, -9.748, -9.764], [-3.096, -1.789, -9.727], [-1.537, -4.439, -9.717], [-3.07, -7.108, -9.701], [-6.138, -7.097, -7.916], [-4.602, -4.441, -7.88], [-7.677, -4.431, -7.879], [-7.678, -9.756, -7.878], [-3.087, -1.778, -7.859], [-1.532, -4.448, -7.844], [-3.069, -7.104, -7.842], [-7.675, -6.212, -7.26], [-6.139, -3.547, -7.257], [-4.613, -6.212, -7.248], [-3.074, -3.554, -7.233], [-6.149, -8.864, -7.248], [-1.534, -0.895, -7.241], [-1.526, -6.22, -7.226], [-3.075, -3.553, -5.346], [-1.535, -0.891, -5.35], [-1.531, -6.217, -5.344], [-7.681, -6.213, -5.359], [-6.145, -3.55, -5.357], [-6.15, -8.872, -5.355], [-4.615, -6.214, -5.354], [-1.532, -4.437, -4.718], [-7.684, -4.438, -4.721], [-7.683, -9.768, -4.717], [-6.149, -7.101, -4.717], [-4.613, -4.44, -4.716], [-3.076, -1.775, -4.718], [-3.075, -7.103, -4.719], [-1.538, -4.44, -2.832], [-7.69, -4.44, -2.832], [-7.69, -9.767, -2.832], [-6.152, -7.103, -2.832], [-4.614, -4.44, -2.832], [-3.076, -1.776, -2.832], [-3.076, -7.103, -2.832], [-7.69, -7.991, -2.209], [-6.152, -5.327, -2.209], [-4.614, -2.664, -2.209], [-4.614, -7.991, -2.209], [-3.076, -5.327, -2.209], [-1.538, -2.664, -2.209], [0.0, 0.0, -2.209], [-7.69, -7.991, -0.315], [-6.152, -5.327, -0.315], [-4.614, -2.664, -0.315], [-4.614, -7.991, -0.315], [-3.076, -5.327, -0.315], [-1.538, -2.664, -0.315], [0.0, 0.0, -0.315], [-1.538, -4.44, 0.315], [-7.69, -4.44, 0.315], [-7.69, -9.767, 0.315], [-6.152, -7.103, 0.315], [-4.614, -4.44, 0.315], [-3.076, -1.776, 0.315], [-3.076, -7.103, 0.315], [-1.538, -4.44, 2.203], [-7.69, -4.44, 2.203], [-7.69, -9.767, 2.203], [-6.152, -7.103, 2.203], [-4.614, -4.44, 2.203], [-3.076, -1.776, 2.203], [-3.076, -7.103, 2.203], [-3.076, -3.552, 2.826], [-1.538, -0.888, 2.826], [-1.538, -6.215, 2.826], [-7.69, -6.215, 2.826], [-6.152, -3.552, 2.826], [-6.152, -8.879, 2.826], [-4.614, -6.215, 2.826], [-3.075, -3.554, 4.714], [-1.538, -0.888, 4.716], [-1.536, -6.22, 4.72], [-7.688, -6.216, 4.715], [-6.149, -3.55, 4.72], [-6.154, -8.879, 4.721], [-4.614, -6.217, 4.717], [-1.537, -4.442, 5.346], [-7.687, -4.44, 5.349], [-7.689, -9.767, 5.368], [-6.153, -7.101, 5.353], [-4.612, -4.442, 5.352], [-3.076, -1.779, 5.346], [-3.078, -7.106, 5.35], [-1.531, -4.453, 7.225], [-3.085, -1.778, 7.226], [-7.681, -4.43, 7.231], [-4.603, -4.439, 7.235], [-6.16, -7.098, 7.238], [-3.081, -7.115, 7.235], [-7.691, -9.767, 7.269], [-1.532, -2.67, 7.832], [-3.068, -5.338, 7.856], [-4.633, -7.998, 7.852], [-6.141, -5.316, 7.872], [-4.597, -2.677, 7.871], [-0.02, -0.008, 7.876], [-7.691, -7.973, 7.878], [-1.532, -2.661, 9.685], [-3.064, -5.332, 9.742], [-4.626, -8.001, 9.74], [-6.148, -5.313, 9.764], [-4.611, -2.652, 9.776], [-7.689, -8.003, 9.791], [0.01, 0.01, 9.79], [-7.681, -9.768, 10.301], [-3.134, -7.118, 10.392], [-3.03, -1.766, 10.406], [-4.551, -4.454, 10.435], [-1.574, -4.429, 10.434], [-6.155, -7.07, 10.423], [-7.683, -4.452, 10.441], [-4.646, -6.26, 12.201], [-1.496, -2.633, 12.261], [-1.796, -5.261, 12.33], [-5.107, -9.072, 12.325], [-4.352, -3.637, 12.34], [-6.766, -4.416, 12.36], [-2.591, -7.83, 12.344], [-7.085, -7.088, 12.368], [-7.692, -9.772, 12.563], [-3.08, -4.449, 14.502], [-3.63, -7.146, 14.528], [-2.531, -1.743, 14.536], [-5.623, -5.301, 14.575], [-6.148, -8.016, 14.608], [-7.703, -3.546, 14.623], [-8.225, -6.262, 14.592], [-5.153, -2.738, 14.666], [-8.701, -8.825, 14.666], [-4.403, -4.859, 16.762], [-7.484, -8.394, 16.794], [-1.333, -1.3, 16.797], [-2.32, -6.669, 16.8], [-3.839, -2.23, 16.798], [-6.925, -5.78, 16.808], [-6.362, -3.168, 16.799], [-1.759, -4.042, 16.766], [-4.826, -7.595, 16.79], [-2.622, -8.027, 18.992], [-4.154, -3.593, 18.984], [-7.238, -7.138, 18.994], [-4.623, -6.228, 18.992], [-7.694, -9.776, 18.988], [-1.533, -2.671, 18.993], [-2.004, -5.306, 18.987], [-5.073, -8.863, 18.991], [-6.61, -4.426, 18.995], [-7.692, -3.562, 21.199], [-3.077, -4.451, 21.21], [-6.156, -8.001, 21.2], [-3.611, -7.17, 21.211], [-5.148, -2.729, 21.209], [-8.224, -6.286, 21.21], [-8.698, -8.833, 21.208], [-2.548, -1.727, 21.209], [-5.623, -5.281, 21.207], [-4.402, -4.837, 23.411], [-7.48, -8.418, 23.43], [-1.321, -1.292, 23.401], [-2.316, -6.667, 23.401], [-3.844, -2.226, 23.398], [-6.921, -5.783, 23.393], [-6.364, -3.144, 23.425], [-1.754, -4.051, 23.416], [-4.839, -7.611, 23.4]]}}, {"contact_face": "(0001)", "contact_strains_percent": [-3.5, -3.5], "area_angstrom2": 73.7, "formula": "C82Si127Ta24", "electron_barrier_eV": 1.72, "hole_barrier_eV": 1.42, "interface_energy_J_per_m2": 2.78, "rough_electron_barrier_at_the_opposite_face_eV": 1.54, "k_mesh": [4, 4, 1], "largest_force_eV_per_angstrom": 0.097, "relaxation_settled": true, "thickest_mixed_layer_angstrom": 0.0, "contact_atoms": 70, "contact_atoms_over_3.6_angstrom_from_the_semiconductors": 46, "structure_from_the_learned_potential": {"lattice_angstrom": [[9.227, 0.0, 0.0], [4.614, 7.991, 0.0], [3.249, 0.095, 36.387]], "species": ["Si", "Si", "Ta", "Ta", "Si", "Si", "Ta", "Si", "Si", "Si", "Ta", "Si", "Si", "Si", "Ta", "Ta", "Ta", "Si", "Si", "Si", "Si", "Si", "Si", "Ta", "C", "Si", "Si", "Si", "Si", "Si", "Si", "Si", "Si", "Si", "C", "C", "C", "C", "C", "C", "C", "C", "C", "Si", "Si", "Si", "Si", "Si", "Si", "Si", "Si", "Si", "C", "C", "C", "C", "C", "C", "C", "C", "C", "Si", "Si", "Si", "Si", "Si", "Si", "Si", "Si", "Si", "C", "C", "C", "C", "C", "C", "C", "C", "C", "Si", "Si", "Si", "Si", "Si", "Si", "Si", "Si", "Si", "C", "C", "C", "C", "C", "C", "C", "C", "C", "Si", "Si", "Si", "Si", "Si", "Si", "Si", "Si", "Si", "C", "C", "C", "C", "C", "C", "C", "C", "C", "Si", "Si", "Si", "Si", "Si", "Si", "Si", "Si", "Si", "C", "C", "C", "C", "C", "C", "C", "C", "C", "Si", "Si", "Si", "Si", "Si", "Si", "Si", "Si", "Si", "C", "C", "C", "C", "C", "C", "C", "C", "C", "Si", "Si", "Si", "Si", "Si", "Si", "Si", "Si", "Si", "C", "C", "C", "C", "C", "C", "C", "C", "C", "Si", "Si", "Si", "Si", "Si", "Si", "Si", "Si", "Si", "C", "C", "C", "C", "C", "C", "C", "C", "C", "Si", "Si", "Si", "Si", "Ta", "Si", "Si", "Ta", "Ta", "Ta", "Ta", "Ta", "Ta", "Ta", "Si", "Si", "Si", "Si", "Si", "Si", "Si", "Si", "Si", "Si", "Si", "Si", "Ta", "Ta", "Ta", "Ta", "Si", "Si", "Si", "Si", "Si", "Si", "Si", "Si", "Ta", "Ta", "Ta", "Ta", "Si", "Si", "Si", "Si"], "cartesian_positions_angstrom": [[4.926, 5.892, -15.216], [7.24, 4.468, -15.199], [4.896, 3.156, -15.179], [7.26, 7.195, -15.174], [4.932, 0.448, -15.163], [9.551, 5.891, -15.163], [11.872, 7.17, -15.155], [2.6, 4.434, -15.151], [7.237, 1.872, -15.144], [2.594, 1.894, -15.082], [9.527, 3.17, -15.064], [0.338, 0.489, -15.082], [5.973, 6.681, -13.112], [6.179, 3.667, -13.096], [3.795, 5.184, -13.028], [8.379, 5.155, -12.999], [6.073, 1.104, -12.972], [10.649, 6.44, -12.971], [8.399, 7.82, -12.83], [3.808, 2.512, -12.817], [10.759, 3.888, -12.816], [12.985, 7.828, -12.774], [8.324, 2.473, -12.734], [1.472, 1.19, -12.711], [6.118, 5.193, -12.101], [3.099, 5.331, -10.464], [6.165, 0.038, -10.456], [9.197, 5.322, -10.447], [4.613, 2.634, -10.434], [7.711, 7.958, -10.414], [10.757, 2.749, -10.408], [13.795, 7.974, -10.382], [7.735, 2.653, -10.369], [6.144, 5.307, -10.3], [1.532, 0.904, -9.913], [10.765, 6.227, -9.84], [4.606, 0.874, -9.764], [3.091, 3.558, -9.769], [6.16, 3.516, -9.765], [7.673, 6.217, -9.729], [7.696, 0.889, -9.723], [4.617, 6.222, -9.724], [9.231, 3.57, -9.717], [10.765, 6.222, -7.92], [1.537, 0.9, -7.912], [3.084, 3.558, -7.882], [4.611, 0.882, -7.877], [6.152, 3.534, -7.863], [7.692, 6.224, -7.856], [4.606, 6.226, -7.854], [9.229, 3.562, -7.852], [7.691, 0.887, -7.851], [3.069, 1.776, -7.27], [6.15, 7.124, -7.259], [9.236, 1.777, -7.255], [10.773, 4.453, -7.26], [9.233, 7.102, -7.252], [4.62, 4.44, -7.249], [12.293, 7.102, -7.246], [7.681, 4.441, -7.242], [6.146, 1.769, -7.239], [6.15, 1.775, -5.348], [7.686, 4.44, -5.349], [9.232, 7.103, -5.356], [9.233, 1.776, -5.353], [10.769, 4.447, -5.36], [12.298, 7.101, -5.353], [3.073, 1.776, -5.36], [4.616, 4.44, -5.353], [6.152, 7.113, -5.355], [7.691, 0.888, -4.723], [9.23, 3.554, -4.726], [10.764, 6.216, -4.718], [1.539, 0.891, -4.719], [3.076, 3.552, -4.727], [4.615, 6.218, -4.726], [4.611, 0.888, -4.724], [6.151, 3.551, -4.718], [7.688, 6.218, -4.725], [7.69, 0.888, -2.832], [9.227, 3.552, -2.832], [10.765, 6.215, -2.832], [1.538, 0.888, -2.832], [3.076, 3.552, -2.832], [4.614, 6.215, -2.832], [4.614, 0.888, -2.832], [6.152, 3.552, -2.832], [7.69, 6.215, -2.832], [0.0, 0.0, -2.209], [1.538, 2.664, -2.209], [3.076, 5.327, -2.209], [3.076, 0.0, -2.209], [4.614, 2.664, -2.209], [6.152, 5.327, -2.209], [6.152, 0.0, -2.209], [7.69, 2.664, -2.209], [9.227, 5.327, -2.209], [0.0, 0.0, -0.315], [1.538, 2.664, -0.315], [3.076, 5.327, -0.315], [3.076, 0.0, -0.315], [4.614, 2.664, -0.315], [6.152, 5.327, -0.315], [6.152, 0.0, -0.315], [7.69, 2.664, -0.315], [9.227, 5.327, -0.315], [7.69, 0.888, 0.315], [9.227, 3.552, 0.315], [10.765, 6.215, 0.315], [1.538, 0.888, 0.315], [3.076, 3.552, 0.315], [4.614, 6.215, 0.315], [4.614, 0.888, 0.315], [6.152, 3.552, 0.315], [7.69, 6.215, 0.315], [7.69, 0.888, 2.203], [9.227, 3.552, 2.203], [10.765, 6.215, 2.203], [1.538, 0.888, 2.203], [3.076, 3.552, 2.203], [4.614, 6.215, 2.203], [4.614, 0.888, 2.203], [6.152, 3.552, 2.203], [7.69, 6.215, 2.203], [6.152, 1.776, 2.826], [7.69, 4.44, 2.826], [9.227, 7.103, 2.826], [9.227, 1.776, 2.826], [10.765, 4.44, 2.826], [12.303, 7.103, 2.826], [3.076, 1.776, 2.826], [4.614, 4.44, 2.826], [6.152, 7.103, 2.826], [6.153, 1.774, 4.726], [7.687, 4.437, 4.719], [9.227, 7.106, 4.719], [9.227, 1.77, 4.723], [10.764, 4.44, 4.719], [12.307, 7.104, 4.723], [3.074, 1.774, 4.724], [4.613, 4.441, 4.723], [6.15, 7.104, 4.721], [7.69, 0.885, 5.363], [9.225, 3.55, 5.346], [10.764, 6.217, 5.347], [1.537, 0.884, 5.36], [3.075, 3.551, 5.351], [4.616, 6.216, 5.359], [4.613, 0.89, 5.358], [6.148, 3.55, 5.357], [7.69, 6.214, 5.346], [9.221, 3.537, 7.228], [7.688, 6.214, 7.228], [10.77, 6.224, 7.23], [3.071, 3.551, 7.238], [4.612, 0.888, 7.251], [6.148, 3.547, 7.249], [4.618, 6.222, 7.256], [1.532, 0.874, 7.257], [7.695, 0.88, 7.264], [9.232, 5.321, 7.842], [10.758, 2.662, 7.849], [12.297, 5.33, 7.85], [6.166, 5.324, 7.863], [7.687, 2.664, 7.868], [7.697, 7.977, 7.87], [6.144, -0.003, 7.877], [4.614, 7.987, 7.893], [4.602, 2.666, 7.892], [9.244, 5.315, 9.704], [1.531, 2.642, 9.737], [3.084, 5.34, 9.737], [6.161, 5.32, 9.763], [7.697, 7.982, 9.776], [7.676, 2.646, 9.776], [6.153, 0.016, 9.789], [4.582, 2.677, 9.804], [4.622, 7.981, 9.837], [4.63, 6.188, 10.366], [1.562, 0.88, 10.372], [7.687, 0.886, 10.386], [3.024, 3.58, 10.393], [6.148, 3.553, 10.382], [9.214, 3.547, 10.413], [4.603, 0.89, 10.413], [10.759, 6.223, 10.424], [7.728, 6.186, 10.433], [9.389, 2.755, 12.253], [2.513, 3.852, 12.259], [11.544, 6.469, 12.278], [7.112, 6.518, 12.307], [9.359, 5.251, 12.328], [6.193, 3.381, 12.321], [4.77, 0.934, 12.372], [4.698, 5.495, 12.492], [2.16, 1.151, 12.512], [7.348, 1.089, 12.586], [3.587, 3.232, 14.492], [8.157, 3.252, 14.522], [10.472, 7.304, 14.515], [5.859, 7.272, 14.519], [8.185, 5.966, 14.495], [10.5, 4.536, 14.582], [5.876, 4.541, 14.604], [3.571, 0.542, 14.617], [5.896, 1.965, 14.648], [3.511, 5.974, 14.652], [1.22, 2.001, 14.694], [8.207, 0.537, 14.815], [6.978, 2.64, 16.805], [9.279, 6.629, 16.762], [2.381, 2.643, 16.786], [4.668, 6.629, 16.802], [4.71, 1.271, 16.817], [7.026, 5.271, 16.779], [9.334, 1.279, 16.879], [11.633, 5.259, 16.814], [11.643, 7.882, 16.835], [9.368, 3.911, 16.775], [7.061, 7.896, 16.786], [4.758, 3.903, 16.786], [9.273, 7.904, 19.016], [6.966, 3.919, 19.011], [4.669, 7.894, 19.051], [2.383, 3.892, 19.034], [7.02, 1.276, 19.02], [9.336, 5.272, 18.994], [2.412, 1.271, 19.015], [4.716, 5.261, 19.016], [9.387, 2.65, 19.04], [11.692, 6.618, 19.027], [4.759, 2.633, 19.061], [7.066, 6.633, 18.999]]}, "structure_relaxed_in_r2scan": {"lattice_angstrom": [[9.227, 0.0, 0.0], [4.614, 7.991, 0.0], [3.253, 0.205, 36.472]], "species": ["Si", "Si", "Ta", "Ta", "Si", "Si", "Ta", "Si", "Si", "Si", "Ta", "Si", "Si", "Si", "Ta", "Ta", "Ta", "Si", "Si", "Si", "Si", "Si", "Si", "Ta", "C", "Si", "Si", "Si", "Si", "Si", "Si", "Si", "Si", "Si", "C", "C", "C", "C", "C", "C", "C", "C", "C", "Si", "Si", "Si", "Si", "Si", "Si", "Si", "Si", "Si", "C", "C", "C", "C", "C", "C", "C", "C", "C", "Si", "Si", "Si", "Si", "Si", "Si", "Si", "Si", "Si", "C", "C", "C", "C", "C", "C", "C", "C", "C", "Si", "Si", "Si", "Si", "Si", "Si", "Si", "Si", "Si", "C", "C", "C", "C", "C", "C", "C", "C", "C", "Si", "Si", "Si", "Si", "Si", "Si", "Si", "Si", "Si", "C", "C", "C", "C", "C", "C", "C", "C", "C", "Si", "Si", "Si", "Si", "Si", "Si", "Si", "Si", "Si", "C", "C", "C", "C", "C", "C", "C", "C", "C", "Si", "Si", "Si", "Si", "Si", "Si", "Si", "Si", "Si", "C", "C", "C", "C", "C", "C", "C", "C", "C", "Si", "Si", "Si", "Si", "Si", "Si", "Si", "Si", "Si", "C", "C", "C", "C", "C", "C", "C", "C", "C", "Si", "Si", "Si", "Si", "Si", "Si", "Si", "Si", "Si", "C", "C", "C", "C", "C", "C", "C", "C", "C", "Si", "Si", "Si", "Si", "Ta", "Si", "Si", "Ta", "Ta", "Ta", "Ta", "Ta", "Ta", "Ta", "Si", "Si", "Si", "Si", "Si", "Si", "Si", "Si", "Si", "Si", "Si", "Si", "Ta", "Ta", "Ta", "Ta", "Si", "Si", "Si", "Si", "Si", "Si", "Si", "Si", "Ta", "Ta", "Ta", "Ta", "Si", "Si", "Si", "Si"], "cartesian_positions_angstrom": [[4.9, 5.821, -15.226], [7.181, 4.394, -15.218], [4.855, 3.081, -15.2], [7.229, 7.092, -15.179], [4.884, 0.38, -15.224], [9.521, 5.8, -15.2], [11.836, 7.108, -15.223], [2.57, 4.362, -15.175], [7.211, 1.804, -15.206], [2.563, 1.806, -15.095], [9.493, 3.098, -15.057], [0.289, 0.418, -15.072], [5.909, 6.644, -13.082], [6.144, 3.595, -13.083], [3.778, 5.118, -13.059], [8.317, 5.11, -13.04], [6.05, 1.033, -13.091], [10.635, 6.347, -13.043], [8.422, 7.768, -12.828], [3.804, 2.426, -12.807], [10.706, 3.855, -12.781], [12.916, 7.756, -12.761], [8.284, 2.384, -12.672], [1.442, 1.116, -12.62], [6.092, 5.139, -12.103], [3.117, 5.342, -10.486], [6.172, 0.062, -10.501], [9.174, 5.335, -10.463], [4.609, 2.646, -10.407], [7.701, 7.961, -10.402], [10.759, 2.778, -10.377], [13.82, 7.992, -10.378], [7.776, 2.684, -10.337], [6.139, 5.31, -10.3], [1.543, 0.931, -9.882], [10.765, 6.242, -9.865], [4.599, 0.883, -9.772], [3.098, 3.57, -9.752], [6.168, 3.516, -9.764], [7.659, 6.226, -9.72], [7.708, 0.908, -9.74], [4.626, 6.236, -9.728], [9.249, 3.599, -9.678], [10.767, 6.23, -7.939], [1.541, 0.909, -7.886], [3.083, 3.567, -7.874], [4.61, 0.884, -7.878], [6.158, 3.537, -7.864], [7.688, 6.228, -7.853], [4.61, 6.233, -7.86], [9.241, 3.578, -7.833], [7.695, 0.893, -7.862], [3.075, 1.785, -7.258], [6.15, 7.13, -7.248], [9.238, 1.786, -7.248], [10.781, 4.467, -7.248], [9.235, 7.105, -7.256], [4.625, 4.446, -7.25], [12.296, 7.11, -7.253], [7.685, 4.447, -7.234], [6.15, 1.77, -7.244], [6.152, 1.776, -5.35], [7.687, 4.445, -5.346], [9.234, 7.106, -5.359], [9.234, 1.78, -5.349], [10.774, 4.455, -5.355], [12.299, 7.107, -5.357], [3.075, 1.78, -5.355], [4.619, 4.444, -5.353], [6.152, 7.118, -5.351], [7.693, 0.892, -4.723], [9.232, 3.559, -4.725], [10.766, 6.222, -4.717], [1.541, 0.895, -4.716], [3.079, 3.556, -4.724], [4.614, 6.221, -4.725], [4.612, 0.891, -4.724], [6.152, 3.553, -4.719], [7.69, 6.223, -4.724], [7.69, 0.888, -2.832], [9.227, 3.552, -2.832], [10.765, 6.215, -2.832], [1.538, 0.888, -2.832], [3.076, 3.552, -2.832], [4.614, 6.215, -2.832], [4.614, 0.888, -2.832], [6.152, 3.552, -2.832], [7.69, 6.215, -2.832], [0.0, 0.0, -2.209], [1.538, 2.664, -2.209], [3.076, 5.327, -2.209], [3.076, 0.0, -2.209], [4.614, 2.664, -2.209], [6.152, 5.327, -2.209], [6.152, 0.0, -2.209], [7.69, 2.664, -2.209], [9.227, 5.327, -2.209], [0.0, 0.0, -0.315], [1.538, 2.664, -0.315], [3.076, 5.327, -0.315], [3.076, 0.0, -0.315], [4.614, 2.664, -0.315], [6.152, 5.327, -0.315], [6.152, 0.0, -0.315], [7.69, 2.664, -0.315], [9.227, 5.327, -0.315], [7.69, 0.888, 0.315], [9.227, 3.552, 0.315], [10.765, 6.215, 0.315], [1.538, 0.888, 0.315], [3.076, 3.552, 0.315], [4.614, 6.215, 0.315], [4.614, 0.888, 0.315], [6.152, 3.552, 0.315], [7.69, 6.215, 0.315], [7.69, 0.888, 2.203], [9.227, 3.552, 2.203], [10.765, 6.215, 2.203], [1.538, 0.888, 2.203], [3.076, 3.552, 2.203], [4.614, 6.215, 2.203], [4.614, 0.888, 2.203], [6.152, 3.552, 2.203], [7.69, 6.215, 2.203], [6.152, 1.776, 2.826], [7.69, 4.44, 2.826], [9.227, 7.103, 2.826], [9.227, 1.776, 2.826], [10.765, 4.44, 2.826], [12.303, 7.103, 2.826], [3.076, 1.776, 2.826], [4.614, 4.44, 2.826], [6.152, 7.103, 2.826], [6.156, 1.77, 4.724], [7.689, 4.434, 4.719], [9.23, 7.102, 4.72], [9.231, 1.768, 4.722], [10.768, 4.435, 4.718], [12.31, 7.1, 4.722], [3.078, 1.771, 4.723], [4.616, 4.436, 4.723], [6.153, 7.1, 4.721], [7.695, 0.881, 5.356], [9.229, 3.548, 5.343], [10.767, 6.211, 5.345], [1.542, 0.881, 5.356], [3.078, 3.547, 5.35], [4.619, 6.21, 5.356], [4.617, 0.885, 5.354], [6.152, 3.544, 5.354], [7.694, 6.209, 5.346], [9.228, 3.532, 7.225], [7.688, 6.21, 7.23], [10.779, 6.216, 7.228], [3.074, 3.546, 7.238], [4.619, 0.879, 7.246], [6.156, 3.541, 7.246], [4.625, 6.217, 7.253], [1.537, 0.87, 7.253], [7.708, 0.873, 7.254], [9.234, 5.318, 7.847], [10.76, 2.657, 7.85], [12.304, 5.324, 7.852], [6.169, 5.315, 7.862], [7.699, 2.658, 7.857], [7.702, 7.971, 7.866], [6.157, -0.012, 7.861], [4.624, 7.979, 7.894], [4.607, 2.658, 7.879], [9.241, 5.313, 9.705], [1.537, 2.632, 9.74], [3.101, 5.327, 9.744], [6.147, 5.301, 9.766], [7.694, 7.99, 9.77], [7.683, 2.633, 9.758], [6.174, 0.009, 9.761], [4.593, 2.66, 9.786], [4.632, 7.974, 9.838], [4.641, 6.178, 10.386], [1.572, 0.877, 10.386], [7.695, 0.881, 10.391], [3.034, 3.559, 10.379], [6.158, 3.527, 10.359], [9.222, 3.552, 10.423], [4.626, 0.87, 10.374], [10.762, 6.213, 10.421], [7.709, 6.183, 10.44], [9.362, 2.786, 12.255], [2.626, 3.836, 12.274], [11.542, 6.452, 12.253], [7.179, 6.616, 12.293], [9.356, 5.301, 12.33], [6.089, 3.423, 12.293], [4.672, 0.866, 12.315], [4.681, 5.57, 12.561], [2.112, 1.186, 12.566], [7.284, 1.13, 12.572], [3.535, 3.285, 14.625], [8.115, 3.309, 14.501], [10.455, 7.336, 14.493], [5.852, 7.286, 14.517], [8.166, 5.996, 14.509], [10.478, 4.564, 14.586], [5.82, 4.56, 14.634], [3.538, 0.612, 14.642], [5.859, 2.016, 14.646], [3.488, 6.013, 14.687], [1.183, 2.045, 14.698], [8.198, 0.579, 14.756], [6.969, 2.66, 16.817], [9.274, 6.668, 16.783], [2.346, 2.65, 16.832], [4.655, 6.65, 16.832], [4.678, 1.31, 16.872], [7.013, 5.306, 16.834], [9.29, 1.313, 16.92], [11.603, 5.288, 16.881], [11.626, 7.933, 16.824], [9.32, 3.958, 16.78], [7.018, 7.94, 16.808], [4.736, 3.952, 16.836], [9.241, 7.944, 19.091], [6.94, 3.941, 19.058], [4.629, 7.935, 19.088], [2.356, 3.922, 19.097], [6.981, 1.312, 19.044], [9.31, 5.306, 19.026], [2.376, 1.294, 19.046], [4.688, 5.298, 19.056], [9.347, 2.675, 19.088], [11.654, 6.664, 19.068], [4.727, 2.654, 19.131], [7.048, 6.66, 19.052]]}}], "notes_on_the_results": {"notes": ["the chemical potentials given are in the middle of the range that the two crystals allow; the search could add or remove atoms at those, as if from a reservoir, and the interface energy includes what that gained; had the two crystals been their only source, with pure elements left over, the same cells would give about 2.8 J/m², or less if those elements reacted in turn"]}, "run_times": ["structure search with the learned potential PET-MAD, 3 runs (181 to 233 atoms): 1,093 to 1,478 s each on 16 vCPUs (AMD EPYC).", "r²SCAN relaxation in our DFT code, 3 runs (181 to 233 atoms): 159 to 533 s each on 16 vCPUs (Intel Xeon).", "r²SCAN single point in our DFT code (181 atoms): 473 s on 16 vCPUs (Intel Xeon).", "r²SCAN single point in our DFT code, 2 runs (199 to 233 atoms): 114 to 151 s each on 16 vCPUs (AMD EPYC)."]}